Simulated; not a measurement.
{"reaction": "[WO₂F₂(OH)₂]²⁻ + e⁻ ⇌ [WO₂F₂(OH)₂]³⁻", "what": "Reduction of W(VI) with 2 × fluoride, at a net charge of −2, to W(V), with no proton", "ligand": {"name": "fluoride", "as_a_neutral_molecule": "HF", "SMILES_without_its_movable_protons,_and_with_its_donors_numbered": "[F-:1]"}, "about": "An equilibrium in water at 25 °C and infinite dilution, of the sort that decides what wet etches, cleans and polishes dissolve and keep in solution. A complex here has one central atom, and is given in its lowest form found, with whatever number of bound waters that has. Ions and ligands are crossed to fill series, so many of these species would really precipitate, polymerise or react further, or form too slowly to be seen, and none of that is considered.", "series": ["Reduction of M(VI) with 2 × fluoride, at a net charge of −2, to M(V), with no proton", "Reduction of W(VI) with 2 × L, at a net charge of −2, to W(V), with no proton", "Reduction of W(VI) with n × fluoride, at a net charge of −2, to W(V), with no proton", "Reduction of W(VI) with 2 × fluoride, at a net charge of q, to W(V), with no proton"], "method": {"solvent": "There are two models of the water, both inside a continuum. The fuller one gives each solute 12 explicit outer waters, beyond any that are bound to its centre. The other has no outer waters. The continuum has no hydrogen bonds, and hydrates small or highly charged ions too weakly, so without outer waters a reaction that neutralises charge is often too favourable by many powers of ten.", "structures": "The learned potential OrbMol-v2, with a cheap continuum and corrections from DFT, searched the number of bound waters, the donors, the protons' places, the shape and the conformation. The lowest forms were then relaxed in B3LYP-D4 by PySCF, in C-PCM water with SMD's radii, with def2-SVP on H to F, def2-TZVP on heavier atoms (less the main groups' f functions), and diffuse functions on N, chalcogens and halogens. They were ranked by their free energy in ωB97M-V, the main method, less 8 kJ/mol for each bound water, which is our estimate of its gain from outer waters. The lowest was given outer waters, as were any close second and any likely form with one or two more bound waters, which may last only among outer ones. The lowest of those was then taken, by that method and the potential's vibrations, or by DFT's own where those were in doubt. It's used in every method. The model with no outer waters uses the form from which that cluster was begun, which needn't be its own lowest. Except under its clusters, a species is described below as it is with no outer waters.", "outer_waters": "The learned potential searched about 250 arrangements of the outer waters on that form, and B3LYP-D4 relaxed the whole of the likeliest cluster in which the solute keeps its protons and ligands. Its vibrations are from one-sided differences of DFT's forces, less the potential's estimate of their anharmonic error. A solute X has the chemical potential of X(H₂O)₁₂, less that of (H₂O)₁₂ at a twelfth of the liquid's concentration. One minimum so stands for the liquid's many arrangements. Bound waters may come off as it relaxes, which leaves more than 12 outer ones, and those further ones are subtracted at water's own chemical potential. The solute's conformation isn't searched again among the waters, so it may keep an inner hydrogen bond that they would really open. A free ligand, or an ion with only water's ligands, usually has the mean of two or three independent searches. Any CCSD(T) value with outer waters is ωB97M-V's, plus what CCSD(T) changes in the reaction without them, in which each proton is for this counted as H₃O⁺ less H₂O. There is none if a species has another form among the waters.", "free_energies": "All methods share the terms for nuclear motion: a rigid rotor with B3LYP-D4's unscaled harmonic vibrations, from differences of its forces, with Grimme's free-rotor entropy for modes under about 100 cm⁻¹. Small imaginary wavenumbers, which waters' nearly free turns often give, count as real. The terms include the spin's multiplicity and the symmetry number, which for a complex and its clusters is that of its donors on the nearest ideal polyhedron, halved if it's chiral and its ligand isn't. A linear complex has the whole molecule's, if that is larger. Other forms, conformers and orbital degeneracy aren't counted. Solutes are at 1 mol/L, and water is the pure liquid.", "stand_ins": "So it searched again, with a closed-shell element standing in for the centre, for the forms and outer waters of [WO₂F₂(OH)₂]²⁻, and for the forms and outer waters of [WO₂F₂(OH)₂]³⁻. DFT relaxed both results with the real element, and the second was taken if it was clearly lower or a new form.", "energies": "Final energies are single points by PySCF, in the def2-TZVPD basis with density fitting, in SMD's continuum of water at 25 °C, with SMD18's radii for Br and I and at least 2 Å for each metal. Elements past Kr have def2's scalar-relativistic core potentials, and there is no other relativity, no spin–orbit coupling and no counterpoise correction. The second continuum is C-PCM, with 1.2 times the van der Waals radii (1.32 Å for H, and at least 2.4 Å for metals) and no surface tensions. The values in a vacuum are on the same structures. There most ions with two or more negative charges don't bind their last electrons, which only the basis holds in. Open shells are unrestricted. Several fillings of the centre's open shell were tried where its levels lie close.", "water": "With outer waters, a water molecule's chemical potential is the step from (H₂O)₁₂ to (H₂O)₁₃, by the means of about 16 searches of each. Without them, it's that of one molecule in the continuum, at 55.34 mol/L.", "protons": "With outer waters, the proton's chemical potential is calculated, as the step from (H₂O)₁₂ to H⁺(H₂O)₁₂. Without them it isn't calculated: its hydration free energy is −1112.5 kJ/mol, which Tissandier and colleagues derived from measurements (as given by Kelly, Cramer and Truhlar, J. Phys. Chem. B 111, 408).", "electrons": "The electron is at the standard hydrogen electrode, with H₂ gas at 1 bar calculated in the same method.", "properties": "Charges, spins and Wiberg's bond orders are of ωB97M-V's orbitals in SMD, in intrinsic atomic orbitals that are built on the free atoms' Hartree–Fock orbitals. The frontier levels are that calculation's too, where the lowest empty one is often a diffuse state, and the dipole is about the centre of mass.", "tests": "Of 464 species that were searched again with twice the starts, 13 came out over 14 kJ/mol lower with outer waters, which is 2.5 powers of ten in a constant, and 13 as much higher. The largest fall was 25 kJ/mol. Of 925 searches of outer waters on ions that had several, 1 ended over 25 kJ/mol above their middle one, or the lower of two. Such a stray is left out, but wouldn't be noticed in a complex with a ligand, which nearly always has only one. In 189 reactions with no outer waters, ωB97M-V/def2-QZVPPD was 2.9 kJ/mol from the main method on average (4.2% of their free energies' mean size). In 189 reactions with no outer waters, ωB97M-V by Psi4 was 0.9 kJ/mol from the main method on average (1.3% of their free energies' mean size).", "runs": "The runs below include those on rival forms, whose warnings needn't apply to the forms that are used."}, "doubts": ["Some of these results are doubtful; see the notes after them."], "results": [{"model": "with 12 outer waters", "equation": "[WO₂F₂(OH)₂]²⁻ + e⁻ ⇌ [WO₂F₂(OH)₂]³⁻", "known_error": "Against 76 potentials that were measured, or follow from measured constants, ωB97M-V's values with 12 outer waters were 0.20 V off on average (34% of their mean size), with a mean error of +0.12. The other methods' average misses were: PBE0-D3(BJ) 0.19, r²SCAN-D4 0.31, CCSD(T) 0.08 (on 12). Between like-charged cases that differ only in the ion or the ligand, the 104 changes were off by 35% of their measured mean size, and 96% of the 83 of 0.2 V or more had the right sign. Within one oxidation state, the 46 changes were off by 14% of their measured mean size, and 100% of the 35 of 0.2 V or more had the right sign. The check of ωB97M-V, whose marks were 0.3 V, 50% and 85%, was passed. Too few have this case's charges or this ion or this ligand to give an error for those.", "scatter": "Independent searches of one solute's outer waters scatter by about 6 kJ/mol, which here is a standard deviation of about 0.08 in the value.", "standard potential against the hydrogen electrode, in V": {"ωB97M-V": -1.52, "PBE0-D3(BJ)": -1.49, "r²SCAN-D4": -1.71}, "agreement": "The 3 methods agree in sign, and span 0.22, or 14% of ωB97M-V's value. They share the structures and the model of the water, whose errors aren't in that spread."}, {"model": "with no outer waters", "equation": "[WO₂F₂(OH)₂]²⁻ + e⁻ ⇌ [WO₂F₂(OH)₂]³⁻", "known_error": "Against 76 potentials that were measured, or follow from measured constants, ωB97M-V's values with no outer waters were 0.47 V off on average (83% of their mean size), with a mean error of +0.43. The other methods' average misses were: PBE0-D3(BJ) 0.36, r²SCAN-D4 0.27, LC-ωPBE-D3(BJ) 0.44, CCSD(T) 0.29 (on 12). Between like-charged cases that differ only in the ion or the ligand, the 104 changes were off by 29% of their measured mean size, and 99% of the 83 of 0.2 V or more had the right sign. Within one oxidation state, the 46 changes were off by 18% of their measured mean size, and 100% of the 35 of 0.2 V or more had the right sign. The check of ωB97M-V, whose marks were 0.3 V, 50% and 85%, was missed. Too few have this case's charges or this ion or this ligand to give an error for those.", "standard potential against the hydrogen electrode, in V": {"ωB97M-V": -2.07, "PBE0-D3(BJ)": -2.34, "r²SCAN-D4": -2.55, "LC-ωPBE-D3(BJ)": -2.19}, "agreement": "The 4 methods agree in sign, and span 0.48, or 23% of ωB97M-V's value. They share the structures and the model of the water, whose errors aren't in that spread.", "in_another_continuum": {"ωB97M-V in C-PCM": -2.54}}], "free_energy's_parts_kJ_per_mol, with H₂ as the reductant": {"ωB97M-V energy in a vacuum": 2407.0, "ωB97M-V SMD solvation": -1067.7, "the protons' cited hydration": -1112.5, "B3LYP-D4 nuclear motion, with spin and symmetry": -27.2, "total with no outer waters": 199.6, "ωB97M-V change to the model with outer waters": -53.3, "total with 12 outer waters": 146.3}, "species": [{"species": "[WO₂F₂(OH)₂]²⁻", "spin": "singlet", "coordination_number": 6, "shape": "distorted octahedral", "opposite_each_other": ["F and O", "F and O", "OH and OH"], "bonds_to_the_centre": [{"donor": "F", "B3LYP-D4_lengths_Å": [2.076, 2.077], "ωB97M-V_bond_orders": [0.38, 0.38]}, {"donor": "O", "B3LYP-D4_lengths_Å": [1.761, 1.761], "ωB97M-V_bond_orders": [1.55, 1.55]}, {"donor": "OH", "B3LYP-D4_lengths_Å": [1.991, 1.991], "ωB97M-V_bond_orders": [0.67, 0.67]}], "ωB97M-V_charges_e": {"W": 2.11, "F, on average": -0.71, "O, on average": -0.82, "OH, on average": -0.52}, "most_positive_proton": {"on": "O", "ωB97M-V_charge_e": 0.387, "B3LYP-D4_bond_length_Å": 0.969}, "ωB97M-V_levels_eV": {"highest filled": -9.958, "lowest empty": 1.084}, "ωB97M-V_dipole_D": 1.42, "ωB97M-V_SMD_solvation_energy_kJ_per_mol": -892.2, "B3LYP-D4_zero_point_energy_kJ_per_mol": 93.6, "symmetry_number": 2, "searched": {"relaxations by the learned potential": 528, "constitutions ranked by DFT": 20, "forms that DFT began to relax": 12}, "other_forms": [{"form": "[WO₃F₂]²⁻", "spin": "singlet", "shape": "trigonal bipyramidal", "donors": {"F": 2, "O": 3}, "free_energy_above_it_with_no_outer_waters_kJ_per_mol": {"ωB97M-V": 10.2, "PBE0-D3(BJ)": 3.3, "r²SCAN-D4": 11.0, "LC-ωPBE-D3(BJ)": 9.1}}], "B3LYP-D4_harmonic_wavenumbers_cm⁻¹": "162 163 182 232 241 244 295 297 334 366 386 388 406 519 563 758 774 832 917 3796 3797", "B3LYP-D4_atoms_Å": "W 0.000 0.000 0.000; F 1.835 -0.921 0.308; F -0.051 -0.282 2.057; O 0.209 -0.154 -1.741; O 1.150 1.582 0.376; O -0.785 -1.827 0.105; O -1.452 0.991 0.097; H 2.081 1.331 0.472; H -0.950 -2.091 1.023", "its_clusters_with_outer_waters": [{"hydrogen_bonds_given_to_the_outer_waters": 2, "hydrogen_bonds_taken_from_them": 9, "ωB97M-V_charge_on_them_e": -0.42, "B3LYP-D4_bonds_to_the_centre_Å": {"F": [2.139, 2.155], "O": [1.746, 1.755], "OH": [1.962, 1.964]}, "ωB97M-V_chemical_potential_less_that_with_no_outer_waters_kJ_per_mol": -21.4}], "the_first_cluster's_B3LYP-D4_atoms_Å": "W 0.000 0.000 0.000; F 2.137 -0.098 -0.048; F 0.400 -1.188 1.752; O 0.010 0.933 -1.486; O 0.399 1.457 1.256; O 0.192 -1.757 -0.852; O -1.709 -0.072 0.350; H 1.188 1.449 1.861; H 0.639 -2.477 -0.353; O 2.675 -1.135 3.243; H 3.298 -1.476 2.571; H 1.814 -1.177 2.773; O 3.736 -2.047 0.766; H 4.539 -2.116 0.229; H 3.205 -1.311 0.375; O -2.083 -2.759 -1.940; H -2.430 -3.388 -1.289; H -1.251 -2.402 -1.531; O 1.414 -3.601 0.881; H 0.987 -2.955 1.477; H 2.327 -3.247 0.801; O -3.882 -0.726 -2.304; H -3.240 -1.470 -2.178; H -4.392 -0.966 -3.091; O -2.393 1.613 -2.730; H -2.927 0.799 -2.591; H -1.534 1.411 -2.302; O 2.587 1.612 2.857; H 3.191 1.783 2.100; H 2.725 0.659 3.072; O -2.018 4.266 0.306; H -1.068 4.217 0.064; H -2.067 3.681 1.093; O 3.868 1.884 0.390; H 3.252 1.157 0.135; H 4.754 1.502 0.309; O 0.764 3.839 -0.096; H 0.681 2.976 0.378; H 1.234 4.414 0.526; O -1.814 2.484 2.490; H -0.997 2.077 2.106; H -1.508 2.954 3.280; O -0.995 -0.707 4.025; H -0.502 -0.868 3.191; H -0.370 -0.949 4.724"}, {"species": "[WO₂F₂(OH)₂]³⁻", "spin": "doublet", "spins_tried": ["doublet"], "ωB97M-V_⟨S²⟩": 0.753, "coordination_number": 6, "shape": "octahedral", "opposite_each_other": ["F and O", "F and O", "OH and OH"], "bonds_to_the_centre": [{"donor": "F", "B3LYP-D4_lengths_Å": [2.109, 2.134], "ωB97M-V_bond_orders": [0.36, 0.34]}, {"donor": "O", "B3LYP-D4_lengths_Å": [1.793, 1.85], "ωB97M-V_bond_orders": [1.43, 1.25]}, {"donor": "OH", "B3LYP-D4_lengths_Å": [2.076, 2.077], "ωB97M-V_bond_orders": [0.53, 0.53]}], "ωB97M-V_charges_e": {"W": 1.85, "F, on average": -0.75, "OH, on average": -0.64, "O, on average": -1.04}, "ωB97M-V_spin_on_the_centre": 0.85, "most_positive_proton": {"on": "O", "ωB97M-V_charge_e": 0.362, "B3LYP-D4_bond_length_Å": 0.968}, "ωB97M-V_levels_eV": {"highest filled": -5.518, "lowest empty": 1.15}, "ωB97M-V_dipole_D": 5.14, "ωB97M-V_SMD_solvation_energy_kJ_per_mol": -1959.9, "B3LYP-D4_zero_point_energy_kJ_per_mol": 87.4, "symmetry_number": 2, "searched": {"relaxations by the learned potential": 264, "constitutions ranked by DFT": 10, "forms that DFT began to relax": 14}, "B3LYP-D4_harmonic_wavenumbers_cm⁻¹": "98 141 182 183 210 233 243 259 280 307 321 341 372 423 474 640 738 768 823 3784 3786", "B3LYP-D4_atoms_Å": "W 0.000 0.000 0.000; F -1.419 -0.533 -1.467; F -1.483 -1.063 1.106; O 0.906 -1.810 -0.462; O 0.993 0.823 -1.326; O -1.123 1.734 0.213; O 0.893 0.217 1.540; H 0.338 -2.550 -0.200; H -1.995 1.530 0.582", "its_clusters_with_outer_waters": [{"hydrogen_bonds_given_to_the_outer_waters": 0, "hydrogen_bonds_taken_from_them": 10, "ωB97M-V_charge_on_them_e": -0.87, "B3LYP-D4_bonds_to_the_centre_Å": {"F": [2.099, 2.143], "O": [1.78, 1.871], "OH": [2.039, 2.065]}, "ωB97M-V_chemical_potential_less_that_with_no_outer_waters_kJ_per_mol": -81.7}], "the_first_cluster's_B3LYP-D4_atoms_Å": "W 0.000 0.000 0.000; F -1.254 0.147 -1.677; F -1.649 -1.261 0.532; O 0.756 -1.710 -0.816; O 1.154 1.142 -0.729; O -1.154 1.445 0.918; O 0.762 -0.467 1.644; H 0.294 -1.951 -1.633; H -0.878 1.590 1.837; O 1.614 3.369 0.864; H 1.586 2.538 0.334; H 0.770 3.800 0.606; O 2.653 0.434 -2.895; H 2.142 0.792 -2.128; H 3.023 -0.400 -2.530; O 0.115 -0.313 -3.959; H -0.422 -0.150 -3.150; H 1.030 -0.092 -3.677; O 0.845 2.922 3.573; H 1.107 2.982 2.628; H 0.388 2.056 3.667; O 1.532 -2.850 2.290; H 1.665 -2.825 3.249; H 1.270 -1.897 2.034; O -3.808 1.583 1.300; H -2.832 1.561 1.092; H -3.960 2.458 1.687; O -0.338 0.381 3.835; H -1.274 0.150 3.668; H 0.127 0.029 3.003; O -1.016 3.968 0.013; H -1.128 3.024 0.317; H -1.577 4.488 0.606; O 3.337 -1.870 -1.429; H 3.471 -2.720 -1.873; H 2.371 -1.866 -1.162; O -2.872 -0.602 2.837; H -2.403 -0.869 2.011; H -3.406 0.163 2.537; O -1.020 -3.671 1.571; H -1.272 -2.833 1.121; H -0.098 -3.490 1.874; O -2.734 -3.289 3.745; H -2.950 -2.351 3.574; H -2.107 -3.505 3.015"}], "notes_on_the_results": {"doubts": ["[WO₂F₂(OH)₂]²⁻: In a cluster with outer waters: It has an imaginary wavenumber of 114i cm⁻¹, which was counted as real, so it may not be a minimum."]}, "run_times": ["a search by a learned potential (OrbMol-v2, with a cheap continuum), with single points by B3LYP-D4 in C-PCM water in PySCF, 2 runs (3 to 12 atoms): 18 to 90 s each on 8 vCPUs (AMD EPYC).", "relaxation of the likeliest forms by B3LYP-D4 in C-PCM water, in PySCF, 4 runs (3 to 9 atoms): 17 to 149 s each on 4 vCPUs (AMD EPYC).", "a search by a learned potential (OrbMol-v2, with a cheap continuum), with single points and forces by B3LYP-D4 in C-PCM water in PySCF, 2 runs (12 atoms): 166 to 183 s each on 8 vCPUs (AMD EPYC, Intel Xeon).", "a search by a learned potential (OrbMol-v2, with a cheap continuum and a closed-shell stand-in for the centre), with single points by B3LYP-D4 in C-PCM water in PySCF (12 atoms): 42 s on 8 vCPUs (AMD EPYC).", "a search by a learned potential (OrbMol-v2, with a cheap continuum and a closed-shell stand-in for the centre), with single points and forces by B3LYP-D4 in C-PCM water in PySCF, 2 runs (12 atoms): 159 to 163 s each on 8 vCPUs (AMD EPYC).", "relaxation of the likeliest forms by B3LYP-D4 in C-PCM water, in PySCF, 3 runs (9 to 12 atoms): 79 to 720 s each on 8 vCPUs (AMD EPYC, Intel Xeon).", "vibrations by B3LYP-D4 in C-PCM water, in PySCF, 5 runs (2 to 9 atoms): 5 to 322 s each on 4 vCPUs (AMD EPYC, Intel Xeon).", "def2-TZVPD single points in PySCF, in four functionals in SMD water, and in ωB97M-V also in C-PCM and a vacuum, 11 runs (2 to 9 atoms): 5 to 818 s each on 4 vCPUs (AMD EPYC).", "a search for forms with more bound waters by a learned potential (OrbMol-v2, with a cheap continuum), with single points by B3LYP-D4 in C-PCM water in PySCF (12 atoms): 21 s on 8 vCPUs (Intel Xeon).", "a search of outer waters by a learned potential (OrbMol-v2, with a cheap continuum), 2 runs (45 atoms): 789 to 811 s each on 32 vCPUs (AMD EPYC).", "relaxation with outer waters by B3LYP-D4 in C-PCM water, in PySCF, 4 runs (45 atoms): 491 to 1,956 s each on 16 vCPUs (AMD EPYC, Intel Xeon).", "a search of outer waters by a learned potential (OrbMol-v2, with a cheap continuum), with a closed-shell stand-in for the centre, 2 runs (45 atoms): 698 to 1,345 s each on 32 vCPUs (AMD EPYC, Intel Xeon).", "vibrations with outer waters by B3LYP-D4 in C-PCM water, in PySCF, 4 runs (45 atoms): 1,094 to 2,028 s each on 32 vCPUs (AMD EPYC, Intel Xeon).", "def2-TZVPD single points in PySCF, in three functionals in SMD water, 2 runs (45 atoms): 1,056 to 1,157 s each on 16 vCPUs (AMD EPYC, Intel Xeon).", "relaxation by B3LYP-D4 in C-PCM water, in PySCF (2 atoms): 17 s on 4 vCPUs (AMD EPYC)."]}